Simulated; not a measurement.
{"formula": "K2PaNp2Se6", "space_group": "C2/m", "property": "effective masses", "method": {"name": "r²SCAN+rVV10 without spin–orbit coupling or phonons, as the bare bands' conductivity masses, averaged over each edge's carriers at 300 K", "program": "The DFT code and BoltzTraP2 26.3.1"}, "notes": ["A carrier's mass is the harmonic mean over directions.", "The distance to the next band is the least at one k-point, among the states within 0.1 eV of the edge.", "The masses are averaged over magnetic domains.", "The moments are held in their order, which a real crystal may have lost at 300 K. Another order, even of nearly the same energy, can halve or double a heavy mass.", "Values are capped at 50 mₑ. A heavier mass is only rough, and the interpolation's noise can make it far too light.", "In reality an actinide's 5f bands are much changed by spin–orbit coupling and by correlation, which are left out, so the figures for any edge that is made of them are only a rough guide.", "The remaining notes are on the crystal's structure and ground state.", "Few compounds of Pa have been made, so a missing competing phase is likelier than usual.", "A partly filled 5f shell has several states in r²SCAN, and a calculation can end in one that is up to 0.1 eV per atom above the lowest, with another gap and another ranking of the magnetic orders.", "The ground state's moments on protactinium and neptunium are the spins alone, without the orbital moments that spin–orbit coupling brings. The real moments on protactinium and neptunium, and their order, may be quite different, or they may vanish.", "r²SCAN puts the filled 5f levels of protactinium and neptunium too high and the empty ones too low, so the real gap may be much wider than r²SCAN's.", "With spin–orbit coupling a gap in r²SCAN+rVV10 is usually too narrow, so it needn't be nearer the real one than the gap without.", "r²SCAN+rVV10 can choose the wrong magnetic order, or give one to a crystal that really has none."], "caution": "Some of these results are doubtful; see the notes after them.", "values": {"electron_mass_mₑ": 2.7, "electron_masses_by_direction_mₑ": {"along b": 2.1, "at 12° from the normal to the bc plane": 2.5, "at 12° from c": 4.3}, "electron_density_of_states_mass_mₑ": 2.4, "effective_density_of_conduction_states_at_300_K_per_cm3": 9.5e+19, "distance_to_the_next_conduction_band_of_its_spin_eV": 0.03, "hole_mass_mₑ": "over 50", "hole_masses_by_direction_mₑ": {"along a": "over 50", "along b": "over 50", "normal to the ab plane": "over 50"}, "hole_density_of_states_mass_mₑ": 20, "effective_density_of_valence_states_at_300_K_per_cm3": 2.2e+21, "distance_to_the_next_valence_band_of_its_spin_eV": 0.58}, "structure": {"cell": {"a": 7.385, "b": 12.727, "c": 8.011, "beta": 107.98}, "sites": [["K", "4g", 0, 0.1688, 0], ["Pa", "2c", 0, 0, 0.5], ["Np", "4h", 0, 0.3341, 0.5], ["Se", "4i", 0.2547, 0, 0.2925], ["Se", "8j", 0.2323, 0.1636, 0.7069]], "relaxed_in": "r²SCAN+rVV10", "starting_structure": "a calculated one from the Alexandria database"}, "ground_state": {"method": "r²SCAN+rVV10", "program": "dft", "energy_above_hull_meV_per_atom": 23, "magnetic_order": "antiferromagnetic"}, "notes_on_the_results": {"notes": ["Holes: 250 mₑ along a, 280 along b and 5400 normal to the ab plane, with a harmonic mean of 390. Their density-of-states mass, with all bands and valleys, is 19.7 mₑ. At the edge's own wavevector, the next band of its spin lies 0.59 eV lower. Among the states within 0.1 eV of the edge, that vertical distance falls to about 0.58 eV.", "The gap of these bands, 0.76 eV, is well under HSE06's, 2.12, so their edges may be other states than the real ones, or have other shapes.", "The magnetic cell is twice as large as the crystal's primitive cell. That folds the bands, so the next band can be the same one, brought from another wavevector.", "The remaining notes are on the crystal's structure and ground state.", "The ground state's band edges weren't searched for again with spin–orbit coupling, so its gap with that may be too wide."], "on_the_method": {"known_error": "We have no test on magnets or on bands as narrow as its holes', whose masses depend strongly on the functional, and whose real carriers often hop as small polarons."}}, "run_times": {"this_property": ["r²SCAN+rVV10 single point with band energies, with its SCF unconverged, 12 runs (22 atoms, 64 k-points, spin-polarised): from 8.9 min to 61 min (both of those: bands at 320 k-points) on 16 vCPUs, summing to 6.7 h.", "r²SCAN+rVV10 single point with band energies, 6 runs (22 atoms, 64 k-points, spin-polarised): from 35 min (bands at 285 k-points) to 57 min (bands at 320 k-points) on 32 vCPUs (Intel Xeon), summing to 4.6 h.", "BoltzTraP2, band interpolation and Boltzmann transport (22 atoms, 20 bands, 425 irreducible k-points): 6 s on 4 vCPUs (AMD EPYC).", "Together these used 257 vCPU-hours."]}}